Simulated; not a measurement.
{"material": "amorphous SiO₂/largely crystalline HfO₂ with an oxide layer of 75% Nb and 25% Ga", "family": "dipole layers between amorphous silica and largely crystalline hafnia", "design": {"dopant": "Ga", "codopant": "Nb", "share": 75}, "added_cations_1e14_per_cm2": {"Ga": 1.81, "Nb": 5.44}, "method": "Learned potentials made this structure. NEP89 quenched the two films, and PET-MAD relaxed them, and then, with every mass set to 25 u, melted the middle of the stack at 5000 K, held it at 3200 K for 4.5 ps, cooled it to 1400 K in 9 ps and then to 100 K, and relaxed it. r²SCAN at 500 eV (PAW, Γ point, dipole correction) then relaxed it for up to 12 steps, towards 0.12 eV/Å. Atoms tagged 0 stayed where the potentials put them, and those tagged 2 moved as one body. The undoped stacks' and crystalline oxides' values were calculated beforehand in the DFT code, with the same PAW files. A threshold shift is the vacuum step of a blank, which is the same stack with a layer of HfO₂, less this stack's.", "check_against_measurements": "This method missed its check: for six elements, differences between mean shifts were 0.32 V off, where 0.25 was allowed and predicting no change gives 0.44. That supports a large change's direction, and not its size. The other quantities are unchecked. No measured shift was compared for Ga. No measured shift was compared for Nb.", "limits": "There is no silicon channel, gate metal or fixed charge, and the layer was put at the interface by hand. The potentials have no explicit long-range electrostatics. PET-MAD's energies favour large dipoles more than r²SCAN's do, so it probably exaggerates differences between layers. The slab's free faces can set its gap. The melt's height is fixed by an assumed volume for each oxide, which the added thickness mostly repeats.", "note": "This is one small glass. Its step scatters from glass to glass by 0.6 to 1.2 V, depending on the layer, so only the mean of many is a prediction. A state's shares are as the DFT code divides it among the atoms, and another division would give other shares.", "zero_of_the_shifts": "The blank only adds HfO₂ to HfO₂, which should shift nothing, yet its vacuum step lies 0.26 ± 0.05 V from that of the stack with no layer, for an unknown cause. So the zero of these shifts is unsure by about that much, and those from the blank were mostly more negative than the measured ones. This layer's mean shift is negative from the blank and positive from the stack with no layer, so the calculation doesn't show which way it moves a threshold.", "threshold_shift_of_all_cells_V": {"mean": -0.053, "standard_error": 0.064, "cells": 125, "mean_from_the_stack_with_no_layer": 0.201}, "r2SCAN": {"vacuum_step_hafnia_less_silica_eV": -1.269, "slab_gap_eV": 3.09, "highest_filled_state_shares": {"Si": 0.0, "O": 0.95, "Hf": 0.04, "Ga": 0.0, "Nb": 0.0}, "lowest_empty_state_shares": {"Si": 0.01, "O": 0.31, "Hf": 0.02, "Ga": 0.0, "Nb": 0.66}, "threshold_shift_V": -0.135, "largest_force_left_eV_per_angstrom": 0.098, "dopants": {"Ga": {"effective_coordination_number": 3.9, "oxygen_bond_angstrom": 1.843, "share_of_its_oxygens_on_Si": 0.5, "share_of_its_oxygens_on_Hf": 0.25}, "Nb": {"effective_coordination_number": 4.81, "oxygen_bond_angstrom": 1.935, "share_of_its_oxygens_on_Si": 0.15, "share_of_its_oxygens_on_Hf": 0.7}}, "Si_O_Si_bridges": 44, "oxygens_on_one_Si": 8, "O_O_bonds": 0}, "structure_from_the_learned_potentials": {"cell_angstrom": [10.5, 10.5, 29.0], "elements": "Si O Si O O Si Si O Si O O O O Si O Si O O O O Si O Si O O Si Si Si O O O O Si O O Si O O O Si O O O Si O Si O O O O O O O Si Si O O O O O O O Si Si Si O Si O O Si O O O Hf O O O Hf Hf O Hf O O O O O O O O O O Hf O O O Hf O O O Hf O O O O O Hf O O O Hf O Hf O Hf Hf O Hf O O O O O Hf Hf O Hf Hf O O O Hf O Hf Hf O O Hf O O O Hf O Hf Hf Ga O O O O Nb O O O Ga O O O Nb O Nb Nb O O O O O Nb O Nb O", "tags": "00001100011011111111101000011110101011010100110101001100111000000000110012211121221212212221111111212211222122122122121112221111221221122122211111111111111111111111111111", "positions_angstrom": [[4.75, 7.036, 8.438], [2.42, 5.132, 5.692], [0.911, 1.338, 5.957], [9.968, 1.146, 5.188], [10.079, 1.252, 13.81], [7.352, 5.549, 9.164], [4.015, 5.354, 6.07], [6.361, 6.863, 8.648], [9.177, 10.267, 5.621], [10.012, 8.04, 9.502], [5.146, 0.898, 12.035], [8.077, 5.046, 7.791], [5.979, 6.653, 17.747], [3.986, 0.67, 10.893], [6.486, 4.244, 9.708], [10.495, 9.519, 10.157], [2.567, 4.283, 10.263], [5.698, 6.945, 14.754], [3.62, 9.62, 11.21], [1.512, 9.176, 9.478], [1.673, 4.875, 9.052], [4.184, 5.686, 7.679], [3.656, 8.001, 11.277], [8.884, 2.545, 7.903], [4.571, 6.675, 5.282], [6.017, 2.934, 6.045], [1.333, 4.062, 6.286], [6.538, 1.401, 12.694], [5.697, 4.871, 13.255], [4.812, 7.376, 12.3], [2.709, 1.747, 11.08], [9.097, 10.41, 7.261], [9.701, 4.356, 10.518], [2.568, 8.235, 5.301], [4.571, 0.808, 9.357], [8.727, 3.839, 6.93], [10.175, 9.784, 11.755], [6.98, 1.503, 9.563], [7.56, 3.459, 5.84], [4.939, 6.261, 13.464], [10.188, 4.301, 6.292], [7.794, 0.363, 12.684], [1.618, 2.688, 5.451], [0.97, 7.788, 8.654], [1.851, 6.462, 8.773], [9.399, 10.498, 13.049], [4.386, 8.223, 7.378], [6.696, 4.342, 16.112], [6.209, 0.022, 7.297], [9.886, 0.442, 9.581], [0.701, 8.116, 7.119], [10.209, 9.089, 5.1], [8.814, 3.038, 10.399], [2.02, 3.235, 11.397], [6.171, 10.5, 5.667], [0.667, 1.459, 7.557], [8.521, 5.583, 10.393], [6.821, 2.771, 11.9], [4.08, 7.389, 9.845], [5.818, 1.536, 5.205], [7.659, 10.104, 5.091], [1.819, 3.884, 7.807], [4.148, 8.184, 5.755], [5.887, 1.155, 8.406], [1.2, 8.951, 5.815], [4.926, 4.071, 5.652], [9.696, 1.158, 8.147], [5.078, 9.391, 5.165], [0.081, 4.81, 9.272], [7.212, 2.921, 10.342], [1.77, 10.483, 5.827], [5.759, 2.565, 7.616], [4.044, 3.613, 15.258], [4.286, 2.533, 23.485], [0.286, 9.536, 21.897], [7.362, 8.754, 16.141], [4.118, 8.175, 19.346], [3.302, 10.054, 19.402], [6.952, 7.782, 22.382], [1.693, 7.893, 20.281], [4.289, 6.031, 23.484], [3.143, 0.783, 23.907], [1.805, 5.528, 16.631], [5.585, 7.781, 23.854], [8.541, 0.667, 16.006], [0.288, 6.035, 21.896], [5.537, 9.535, 21.898], [1.639, 3.766, 20.233], [0.333, 4.282, 23.851], [8.062, 2.532, 22.093], [8.065, 6.033, 22.091], [0.005, 2.332, 19.724], [1.637, 0.498, 20.139], [6.985, 0.731, 20.342], [9.307, 8.003, 20.172], [5.436, 6.595, 19.721], [3.64, 5.544, 19.354], [0.137, 2.065, 17.79], [8.393, 4.283, 23.904], [9.271, 5.901, 19.955], [5.534, 2.534, 21.898], [3.144, 7.784, 23.906], [0.469, 10.266, 16.136], [7.758, 2.754, 18.201], [0.283, 2.532, 21.894], [9.538, 2.532, 23.481], [3.142, 4.283, 23.909], [3.559, 7.729, 16.777], [5.584, 4.282, 23.854], [9.541, 9.532, 23.485], [5.429, 1.777, 16.839], [9.537, 6.032, 23.482], [0.336, 0.784, 23.854], [6.578, 0.348, 16.022], [1.701, 4.283, 22.381], [2.814, 9.534, 22.094], [3.47, 3.405, 19.607], [5.537, 6.032, 21.897], [6.742, 8.021, 20.253], [1.882, 8.379, 14.713], [9.477, 3.964, 20.059], [8.395, 0.785, 23.909], [4.288, 9.533, 23.483], [6.951, 0.783, 22.383], [5.467, 3.698, 18.871], [0.278, 9.309, 19.661], [7.886, 9.582, 19.57], [2.814, 2.962, 17.909], [2.812, 2.534, 22.096], [2.815, 6.032, 22.094], [2.4, 6.939, 18.52], [5.584, 0.784, 23.856], [1.701, 0.782, 22.379], [10.212, 1.88, 15.843], [4.248, 1.351, 19.703], [8.063, 9.533, 22.1], [1.703, 7.783, 22.38], [6.64, 10.349, 18.046], [8.394, 7.78, 23.908], [0.335, 7.784, 23.852], [6.95, 4.283, 22.38], [7.163, 5.354, 19.823], [6.092, 1.689, 18.882], [3.434, 1.953, 16.37], [5.804, 3.693, 14.646], [5.053, 9.586, 15.648], [0.413, 3.678, 11.494], [8.724, 5.557, 17.907], [1.687, 8.94, 18.099], [7.118, 4.437, 17.912], [0.455, 6.166, 18.636], [6.286, 1.855, 14.281], [0.917, 5.566, 14.069], [1.884, 7.052, 13.512], [9.307, 9.232, 18.012], [9.825, 3.981, 15.956], [9.909, 7.246, 16.01], [5.408, 7.844, 16.311], [1.619, 2.781, 15.418], [2.262, 4.333, 14.576], [9.246, 9.051, 16.059], [9.306, 9.279, 14.155], [2.223, 7.45, 11.802], [9.518, 0.438, 19.932], [2.816, 0.485, 15.111], [2.563, 3.587, 12.89], [10.426, 5.566, 16.726], [3.422, 6.002, 14.032], [2.251, 9.543, 16.093], [3.34, 0.167, 17.529]]}, "structure_after_r2SCAN": {"cell_angstrom": [10.5, 10.5, 29.0], "elements": "Si O Si O O Si Si O Si O O O O Si O Si O O O O Si O Si O O Si Si Si O O O O Si O O Si O O O Si O O O Si O Si O O O O O O O Si Si O O O O O O O Si Si Si O Si O O Si O O O Hf O O O Hf Hf O Hf O O O O O O O O O O Hf O O O Hf O O O Hf O O O O O Hf O O O Hf O Hf O Hf Hf O Hf O O O O O Hf Hf O Hf Hf O O O Hf O Hf Hf O O Hf O O O Hf O Hf Hf Ga O O O O Nb O O O Ga O O O Nb O Nb Nb O O O O O Nb O Nb O", "tags": "00001100011011111111101000011110101011010100110101001100111000000000110012211121221212212221111111212211222122122122121112221111221221122122211111111111111111111111111111", "positions_angstrom": [[4.75, 7.036, 8.438], [2.42, 5.132, 5.692], [0.911, 1.338, 5.957], [9.968, 1.146, 5.188], [9.917, 1.24, 13.65], [7.341, 5.555, 9.15], [4.015, 5.354, 6.07], [6.361, 6.863, 8.648], [9.177, 10.267, 5.621], [10.0, 8.015, 9.477], [5.035, 0.929, 11.936], [8.077, 5.046, 7.791], [5.79, 6.551, 17.561], [3.888, 0.677, 10.8], [6.461, 4.259, 9.68], [10.46, 9.499, 10.116], [2.531, 4.308, 10.263], [5.582, 6.836, 14.647], [3.532, 9.632, 11.137], [1.483, 9.194, 9.448], [1.648, 4.879, 9.042], [4.184, 5.686, 7.679], [3.56, 8.02, 11.215], [8.884, 2.545, 7.903], [4.571, 6.675, 5.282], [6.017, 2.934, 6.045], [1.333, 4.062, 6.286], [6.435, 1.386, 12.58], [5.479, 4.819, 13.08], [4.676, 7.411, 12.274], [2.612, 1.745, 10.98], [9.097, 10.41, 7.261], [9.669, 4.368, 10.487], [2.568, 8.235, 5.301], [4.531, 0.811, 9.292], [8.727, 3.839, 6.93], [10.103, 9.728, 11.696], [6.959, 1.499, 9.57], [7.56, 3.459, 5.84], [4.769, 6.221, 13.36], [10.188, 4.301, 6.292], [7.666, 0.328, 12.506], [1.618, 2.688, 5.451], [0.97, 7.788, 8.654], [1.842, 6.462, 8.766], [9.256, 10.471, 12.914], [4.386, 8.223, 7.378], [6.543, 4.299, 15.917], [6.209, 0.022, 7.297], [9.869, 0.439, 9.576], [0.701, 8.116, 7.119], [10.209, 9.089, 5.1], [8.774, 3.056, 10.377], [1.964, 3.233, 11.362], [6.171, 10.5, 5.667], [0.667, 1.459, 7.557], [8.499, 5.596, 10.38], [6.762, 2.787, 11.865], [4.057, 7.391, 9.819], [5.818, 1.536, 5.205], [7.659, 10.104, 5.091], [1.819, 3.884, 7.807], [4.148, 8.184, 5.755], [5.887, 1.155, 8.406], [1.2, 8.951, 5.815], [4.926, 4.071, 5.652], [9.696, 1.158, 8.147], [5.078, 9.391, 5.165], [0.051, 4.813, 9.237], [7.177, 2.938, 10.318], [1.77, 10.483, 5.827], [5.759, 2.565, 7.616], [3.884, 3.597, 15.146], [4.105, 2.55, 23.268], [0.105, 9.554, 21.679], [7.202, 8.711, 16.01], [3.953, 8.157, 19.112], [3.141, 10.043, 19.231], [6.771, 7.8, 22.165], [1.538, 7.923, 20.066], [4.108, 6.049, 23.266], [2.962, 0.801, 23.689], [1.628, 5.458, 16.44], [5.404, 7.799, 23.637], [8.36, 0.64, 15.844], [0.107, 6.052, 21.679], [5.356, 9.553, 21.681], [1.457, 3.755, 20.01], [0.152, 4.3, 23.634], [7.881, 2.55, 21.876], [7.884, 6.051, 21.874], [-0.191, 2.341, 19.527], [1.47, 0.501, 19.926], [6.818, 0.755, 20.131], [9.143, 8.016, 19.981], [5.253, 6.576, 19.531], [3.45, 5.534, 19.171], [-0.048, 2.041, 17.602], [8.212, 4.301, 23.687], [9.082, 5.918, 19.765], [5.353, 2.552, 21.68], [2.963, 7.802, 23.688], [0.299, 10.253, 15.949], [7.581, 2.752, 18.025], [0.102, 2.55, 21.676], [9.357, 2.55, 23.264], [2.961, 4.301, 23.692], [3.398, 7.701, 16.574], [5.403, 4.3, 23.637], [9.36, 9.55, 23.267], [5.252, 1.722, 16.653], [9.356, 6.05, 23.264], [0.155, 0.802, 23.636], [6.4, 0.286, 15.85], [1.52, 4.301, 22.163], [2.633, 9.552, 21.877], [3.288, 3.391, 19.407], [5.356, 6.05, 21.68], [6.562, 8.011, 20.035], [1.675, 8.34, 14.535], [9.297, 3.985, 19.854], [8.214, 0.803, 23.692], [4.107, 9.551, 23.266], [6.77, 0.801, 22.166], [5.274, 3.7, 18.651], [0.103, 9.329, 19.445], [7.706, 9.594, 19.393], [2.639, 2.904, 17.728], [2.63, 2.552, 21.878], [2.634, 6.05, 21.877], [2.228, 6.928, 18.317], [5.403, 0.802, 23.638], [1.52, 0.8, 22.162], [10.027, 1.863, 15.672], [4.077, 1.333, 19.518], [7.882, 9.551, 21.883], [1.522, 7.801, 22.163], [6.436, 10.326, 17.876], [8.213, 7.798, 23.691], [0.154, 7.802, 23.635], [6.769, 4.301, 22.163], [6.974, 5.33, 19.643], [5.912, 1.694, 18.673], [3.263, 1.9, 16.191], [5.624, 3.65, 14.478], [4.902, 9.514, 15.424], [0.364, 3.699, 11.459], [8.534, 5.58, 17.713], [1.491, 8.904, 17.875], [6.931, 4.438, 17.717], [0.285, 6.148, 18.441], [6.152, 1.811, 14.162], [0.758, 5.518, 13.874], [1.726, 7.003, 13.348], [9.122, 9.257, 17.845], [9.654, 3.974, 15.771], [9.784, 7.25, 15.835], [5.264, 7.8, 16.153], [1.452, 2.722, 15.278], [2.084, 4.331, 14.524], [9.094, 9.04, 15.899], [9.099, 9.258, 14.007], [2.11, 7.45, 11.659], [9.344, 0.455, 19.754], [2.665, 0.431, 14.909], [2.49, 3.548, 12.851], [10.228, 5.554, 16.56], [3.254, 5.992, 13.931], [2.087, 9.5, 15.898], [3.161, 0.121, 17.346]]}, "run_times": ["melt and quench of 2 cells with the learned potential PET-MAD, 64 runs (170 atoms): 2,083 to 6,668 s each on 4 vCPUs (AMD EPYC, Intel Xeon).", "r²SCAN relaxation, 128 runs (170 atoms): 102 to 1,479 s each on 16 vCPUs (AMD EPYC, Intel Xeon).", "HSE06 single point, 4 runs (170 atoms): 487 to 857 s each on 16 vCPUs (AMD EPYC, Intel Xeon)."]}